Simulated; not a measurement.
{"formula": "La6Au2NS", "space_group": "P2_1/c", "property": "Mössbauer parameters", "of": {"nucleus": "197Au"}, "method": {"name": "r²SCAN+rVV10", "program": "dft", "known_error": "Those of linear gold(I) were 11 to 38% too small, and those of square-planar gold(III) up to 1.9 mm/s off, most of all where the measured one is near zero. These runs use the DFT code's usual PAW data, as the ground state did."}, "notes": ["The hyperfine field rests on the calculated magnetic order, leaves out its orbital and dipolar parts, which can be as large, and isn't given as a value. It has hardly been tested at this nucleus, and may be several times off.", "Spin–orbit coupling is left out, which can move the gradients at and beside Au. In our tests it moved some heavy elements' by next to nothing, and Bi's in Bi₂Se₃ by over half.", "The gradients are those of the magnetic state, whose order, uneven filling of the orbitals or slight distortion can give a site a gradient or an asymmetry that the structure's symmetry forbids.", "The line was fitted to shifts from −1.47 to +2.45 mm/s, so one outside that range may be further off."], "caution": "The crystal's structure or ground state is in some doubt; see the notes after the results.", "values": {"sites": {"Au": {"isomer_shift_mm_per_s": null, "quadrupole_splitting_mm_per_s": 1.78, "Vzz_1e21_V_per_m2": 16.2, "asymmetry": 0.46, "Vzz_axis": "at 60° to its shortest bond (to La)", "contact_hyperfine_field_T": null}}}, "structure": {"cell": {"a": 6.95, "b": 7.584, "c": 12.473, "beta": 122.55}, "sites": [["La", "4e", 0.1082, 0.2102, 0.4396], ["La", "4e", 0.2438, 0.6737, 0.4409], ["La", "4e", 0.3633, 0.0307, 0.2362], ["Au", "4e", 0.1888, 0.094, 0.7396], ["N", "2a", 0, 0, 0], ["S", "2d", 0.5, 0, 0.5]], "relaxed_in": "r²SCAN+rVV10", "starting_structure": "a calculated one from the Alexandria database"}, "ground_state": {"method": "r²SCAN+rVV10", "program": "dft", "energy_above_hull_meV_per_atom": 36, "magnetic_order": "ferromagnetic", "kind_of_order_is_decided_in_this_method": false}, "notes_on_the_results": {"notes": ["The parameters are for atoms at rest. Velocities are for the γ ray of 77.3 keV. The splitting has the sign of eQVzz, for the ground level's tabulated quadrupole moment Q of +547 mb (Stone, IAEA, INDC(NDS)-0833, 2021).", "At Au the isomer shift comes out as +7.21 mm/s.", "At Au the calculation gives a contact hyperfine field of +11.1 T, counted as positive along the crystal's net spin moment.", "By Löwdin's projections in the DFT code, Au's d orbitals hold 9.52 electrons, and dxy + dx²−y² − (dxz + dyz)/2 − dz² is +0.01, with z along the axis of Vzz. These counts move charge from anions to cations, so they compare only between sites with like neighbours, and to about 0.03 electron. A positive imbalance makes Vzz more positive, but uneven p orbitals, which aren't counted, often outweigh it.", "The isomer shift is against a source in Pt, from the density at the nucleus by a straight line that is fitted to the measured shifts of 12 sites. It misses those by nearly a fifth of their range, so the shift isn't given as a value.", "The remaining notes are on the crystal's structure and ground state.", "The magnetic order is undecided, since the lowest states are too close to rank with confidence. DFT often gives a metal weak moments that the real one lacks, so this one's may not be real."]}, "run_times": {"this_property": ["r²SCAN+rVV10 single point with electric field gradients (20 atoms, 350 k-points, spin-polarised): 13 min on 16 vCPUs (Intel Xeon).", "r²SCAN+rVV10 single point with electric field gradients on a coarser k-mesh as a check (20 atoms, 168 k-points, spin-polarised): 7.9 min on 16 vCPUs (Intel Xeon).", "r²SCAN+rVV10 single point (20 atoms, 168 k-points, spin-polarised): 5.3 min on 16 vCPUs (Intel Xeon).", "Together these used 7.1 vCPU-hours."]}}